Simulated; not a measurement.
{"material": "amorphous Sb₃₇Ge₂₇Te₃₆", "nominal_atomic_percent": {"Ge": 27.0, "Sb": 37.0, "Te": 36.0}, "how_its_cells_were_made": "A learned potential (a NEP) cooled 6 melts of about 100 atoms (starting temperature 1200 K) at 0.7 K/ps, under 0.3 GPa, and another, PET-MAD, annealed them. VASP, in r²SCAN+rVV10 without spin, then relaxed each glass's atoms and volume at 0 K. The melts were cooled under a load, which was chosen to bring six trial glasses near their measured densities. So fast a quench leaves more disorder than a real glass has, and the composition may really crystallise or unmix.", "cell": "Number 2 of 6. One cell's values scatter about the glass's.", "atoms_in_the_cell": {"Ge": 28, "Sb": 38, "Te": 37}, "structure": {"method": "A learned potential's quench, last relaxed in r²SCAN+rVV10 by our DFT code.", "cubic_cell_side_angstrom": 14.823, "positions_angstrom": {"Ge": [[2.08, 14.74, 7.22], [7.41, 3.21, 8.1], [6.39, 0.94, 7.81], [10.21, 0.12, 3.18], [0.41, 11.59, 13.34], [9.13, 5.43, 12.77], [9.7, 8.33, 6.34], [10.9, 2.53, 3.44], [6.28, 5.35, 0.58], [1.68, 14.13, 11.32], [13.34, 2.44, 2.85], [8.54, 11.47, 13.9], [10.88, 7.13, 4.59], [9.81, 4.04, 1.76], [14.75, 2.59, 13.09], [14.63, 11.32, 2.44], [1.72, 1.14, 4.94], [9.23, 10.32, 4.95], [7.72, 7.02, 6.87], [6.93, 13.77, 1.41], [3.68, 4.1, 7.97], [9.44, 6.34, 2.7], [2.28, 11.32, 9.0], [2.02, 3.7, 4.64], [1.39, 0.94, 9.43], [5.8, 4.62, 9.29], [1.84, 3.37, 9.51], [3.8, 3.27, 2.84]], "Sb": [[10.46, 3.27, 6.01], [7.86, 4.56, 5.81], [13.04, 10.36, 6.28], [3.49, 12.12, 0.07], [5.02, 9.3, 11.45], [0.9, 5.07, 13.4], [12.01, 9.66, 11.74], [5.36, 3.65, 11.79], [12.08, 12.91, 3.17], [9.85, 14.69, 11.94], [7.35, 11.09, 1.5], [14.24, 4.42, 9.01], [7.53, 2.98, 0.74], [7.01, 7.04, 9.44], [5.82, 13.21, 9.52], [7.27, 13.28, 12.37], [5.33, 14.39, 14.25], [0.61, 7.85, 4.03], [10.23, 10.57, 2.43], [12.69, 8.96, 3.76], [2.77, 5.88, 6.19], [11.5, 4.36, 14.46], [9.91, 11.28, 8.65], [9.72, 3.0, 9.44], [9.2, 0.15, 0.7], [13.63, 0.55, 8.74], [12.98, 10.33, 14.34], [1.59, 12.24, 4.33], [5.74, 14.59, 3.67], [11.46, 8.85, 8.23], [14.5, 7.91, 14.46], [6.7, 11.0, 5.38], [2.83, 5.06, 11.28], [1.31, 7.87, 10.49], [7.11, 7.47, 2.05], [10.26, 8.01, 0.69], [5.56, 8.35, 5.91], [12.62, 6.49, 1.35]], "Te": [[3.03, 0.75, 2.46], [1.47, 9.25, 1.71], [4.08, 11.88, 2.91], [13.93, 13.72, 12.25], [6.4, 2.7, 3.35], [4.85, 1.04, 10.12], [4.86, 6.95, 3.6], [13.74, 6.38, 11.85], [9.6, 6.15, 10.2], [14.05, 0.32, 4.19], [10.77, 12.71, 14.69], [12.89, 2.42, 11.34], [0.29, 4.39, 2.76], [9.42, 0.07, 9.15], [2.83, 8.4, 12.99], [6.46, 6.22, 12.92], [3.72, 4.83, 0.72], [14.66, 10.28, 10.27], [12.95, 1.86, 0.26], [3.98, 12.89, 7.15], [14.04, 2.6, 6.79], [8.56, 2.73, 12.06], [7.13, 10.57, 8.2], [4.47, 2.19, 6.33], [5.32, 9.87, 14.62], [1.8, 9.8, 5.73], [9.03, 9.49, 12.28], [0.44, 6.68, 7.51], [8.44, 14.72, 5.11], [10.88, 12.25, 5.88], [11.74, 12.35, 10.74], [14.72, 13.18, 7.21], [2.02, 1.08, 13.3], [12.29, 5.37, 5.81], [3.84, 11.92, 11.31], [0.48, 13.27, 0.78], [3.66, 8.88, 8.89]]}}, "density": {"method": "The volume that VASP's r²SCAN+rVV10 gave after the learned potential's quench.", "known_error": "It was about 4% under the measured density in 32 chalcogenide glasses and films.", "g_per_cm3": 5.8}, "thermal_conductivity": {"method": "Calculated by the harmonic theory of Allen and Feldman, in r²SCAN+rVV10 without spin, by our plane-wave PAW DFT code. That relaxed the cell's atoms again at its volume, to 0.003 eV/Å, and found its force constants by perturbation theory, at 300 eV and Γ. They were interpolated to 4×4×4 wavevectors. The long-ranged forces of the Born charges are left out in this cell, where the filled and empty levels at that k-point, which may be a defect's, lie within 0.5 eV, and the levels there are smeared by 0.05 eV. A mode's diffusivity sums its couplings to the others by the heat flux, and we gave that sum's delta function a Gaussian's standard deviation of 0.3 meV, which is four spacings of the lower half of the modes. The modes have Bose–Einstein statistics, and the structure is frozen at every temperature. Anharmonicity, the long free paths of sound waves, any electrons' heat and a film's interfaces are left out.", "known_error": "It usually reads low, and it failed its check on changes. For about 35 chalcogenide glasses and films at room temperature, it gave a median of about 0.75 of the measured value, and 0.6 to 1.15 for eight in ten. Most bulk selenides read about 0.7, as did Ge₂Sb₂Te₅, the best-measured film, while one laboratory's films and two Te-rich glasses mostly read high. It followed the changes among bulk Ge–Ga–Se glasses, but among like tellurides it did worse than assuming none. Other temperatures are unchecked, and many such glasses soften or crystallise below 600 K.", "cautions": ["Some of these results are doubtful; see the notes after them."], "at_300_k_w_per_m_k": 0.159, "along_x_y_and_z_at_300_k_w_per_m_k": [0.161, 0.17, 0.146], "by_temperature_w_per_m_k": {"100 K": 0.148, "150 K": 0.155, "200 K": 0.157, "250 K": 0.158, "300 K": 0.159, "400 K": 0.16, "500 K": 0.16, "600 K": 0.16}, "notes_on_the_results": {"cautions": ["In this cell, some interpolated modes away from Γ are imaginary, and are left out.", "In this cell, halving or doubling the Gaussian changes the value at 300 K by 17%.", "In this cell, halving or doubling the Gaussian changes the value at 100 K by 18%."]}}, "run_times": ["r²SCAN+rVV10 relaxation, perturbation theory and Allen–Feldman sums in our DFT code (103 atoms): 2,909 s on 16 vCPUs (AMD EPYC)."]}